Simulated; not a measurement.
{"formula": "FeCr2O4", "space_group": "Fd-3m", "property": "relaxed structure and ground state", "method": {"name": "PBE0", "program": "dft", "in_general": "The crystal is relaxed with density functional theory in a plane-wave PAW code, using PBE0, a hybrid functional with a quarter of exact exchange, with spin. DFT starts from a learned potential's guess (PET-MAD or PET-OMat) where that lies near the starting structure, and from the starting structure too where the guess goes far. A few collinear magnetic orders are tried wherever a moment survives, and the relaxation keeps the starting symmetry unless such an order lowers it. All this is at 0 K, for perfectly ordered crystals, without zero-point energy, spin–orbit coupling, a Hubbard U or long-range dispersion forces. Here r²SCAN relaxes each crystal first and searches its magnetic orders. PBE0 then relaxes it again on a coarser k-mesh, and its energy is corrected to the usual mesh by the change that r²SCAN shows between the two. In HSE06, where we tested it, that leaves an error of about 2 meV per atom in an insulator, and up to 20 in a metal. Where both functionals give a crystal no moments and a gap of over 0.15 eV, and r²SCAN shows that the coarser mesh displaces its structure, that is corrected in the same way."}, "values": {"volume_Å3_per_atom": 10.46, "density_g_per_cm3": 5.07, "formation_energy_eV_per_atom": -2.203, "band_gap_eV": 3.9, "least_direct_gap_eV": 3.92, "magnetic_order": "antiferromagnetic", "net_spin_moment_μB_per_formula_unit": 0.0, "largest_atomic_spin_moment_μB": 3.33}, "structure": {"origin_choice": 2, "cell": {"a": 8.368}, "sites": [["Fe", "8a", 0.125, 0.125, 0.125], ["Cr", "16d", 0.5, 0.5, 0.5], ["O", "32e", 0.2628, 0.2628, 0.2628]], "relaxed_in": "PBE0", "starting_structure": "a measured one from the Crystallography Open Database", "before_relaxation": {"space_group": "Fd-3m", "origin_choice": 2, "cell": {"a": 8.376}, "sites": [["Fe", "8a", 0.125, 0.125, 0.125], ["Cr", "16d", 0.5, 0.5, 0.5], ["O", "32e", 0.2627, 0.2627, 0.2627]]}}, "measured": ["Measured at an unlisted temperature: a = 8.376 Å (Lenaz et al., Physics and Chemistry of Minerals, 2004; COD 9007325). The relaxed volume is 0.3% smaller. In the measured cell, the relaxed fractional coordinates put every atom within 0.01 Å of its measured place."], "notes_on_the_results": {"notes": ["Relaxed FeCr₂O₄: space group Fd-3m, 14 atoms in the primitive cell, 10.46 Å³ per atom, 5.07 g/cm³", "Neighbours: Fe has 4 O at 2.00 Å [FeO₄ tetrahedron]. Cr has 6 O at 1.99 Å [CrO₆ octahedron, angles 84 to 96°]. O has 3 Cr at 1.99 Å and 1 Fe at 2.00 Å. The shortest Cr–Cr distance is 2.96 Å, Fe–Cr 3.47 Å and Fe–Fe 3.62 Å.", "Formation energy: −2.203 eV per atom, from ferromagnetic bcc Fe (space group Im-3m), antiferromagnetic bcc Cr (space group Im-3m) and O₂ molecules.", "Magnetism: undecided, since the states that were compared may fill their orbitals differently. The results here are for the one that ends lowest, which is antiferromagnetic, with no net moment. That doubt is from r²SCAN's search. Spins are opposed in 7/12 of the Cr–Cr pairs at 2.96 Å and in 5/8 of the Cr–Fe pairs at 3.47 Å. The moments within atomic spheres, whose radii are about 0.4 of each atom's shortest bond and so grow with it, are Fe ±3.33, Cr ±2.45, O ±0.04 μB. r²SCAN searched the magnetic orders from 21 collinear starts, and its best with opposed spins was then relaxed in PBE0, as were parallel spins. In PBE0 it lies 40 meV per Fe or Cr atom below them.", "This state strains the crystal by up to 0.8% and shifts atoms by up to 0.03 Å, which is averaged out in the structure above.", "r²SCAN had relaxed the crystal to 10.40 Å³ per atom.", "Band gap (PBE0): 3.90 eV, indirect. The least direct gap is 3.92 eV. That is in the zone of the magnetic cell, which is twice as large as the crystal's primitive cell and folds its bands. On this structure r²SCAN's gap is 0.68 eV, and its least direct gap is 0.70 eV."]}, "run_times": {"this_calculation": ["r²SCAN single point, 23 runs: from 4 s (14 atoms, 5×5×5 k-mesh, light settings) to 82 s (14 atoms, 5×5×5 k-mesh, spin-polarised, light settings) on 4 vCPUs, summing to 13 min.", "r²SCAN single point, 10 runs (28 atoms, spin-polarised): from 16 s (64 k-points, light settings) to 4.4 min (140 k-points) on 16 vCPUs, summing to 12 min.", "r²SCAN relaxation, 7 runs (spin-polarised): from 28 s (14 atoms, 245 k-points, 2 steps) to 13 min (28 atoms, 160 k-points, 14 steps) on 16 vCPUs, summing to 35 min.", "PBE0 single point, 5 runs (spin-polarised): from 80 s (14 atoms, 4×4×4 k-mesh) to 85 min (28 atoms, 32 k-points) on 16 vCPUs, summing to 1.8 h.", "PBEsol+U single point, 4 runs (spin-polarised): from 7 s (14 atoms, 16 k-points) to 67 s (28 atoms, 15 k-points) on 4 vCPUs (Intel Xeon), summing to 2.3 min.", "PBEsol+U search for the lowest filling of the orbitals, 2 runs (spin-polarised, light settings): 63 s (14 atoms, 16 k-points) and 4.5 min (28 atoms, 15 k-points) on 4 vCPUs (Intel Xeon).", "PBE0 relaxation, 2 runs (spin-polarised): 6.6 min (14 atoms, 4×4×4 k-mesh, 4 steps) and 3.8 h (28 atoms, 32 k-points, 8 steps) on 16 vCPUs (Intel Xeon).", "r²SCAN single point with band energies, 2 runs (28 atoms, 140 k-points, spin-polarised): 2.8 min (bands at 45 k-points) and 9.0 min (bands at 276 k-points) on 16 vCPUs.", "PBE0 single point with band energies (28 atoms, 24 k-points, bands at 4 k-points, spin-polarised): 11 min on 16 vCPUs (AMD EPYC).", "Together these used 112 vCPU-hours."]}}